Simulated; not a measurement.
{"step": "HI* → H* + I*", "face": "Mo(111)", "about": "Part of a network of reactions for the thermal atomic layer deposition of Mo on itself. The slab was cut from the crystal at rev-vdW-DF2's lattice (a = 3.149 Å), and is 9.7 Å thick, with its lowest 50% of atoms held. In rev-vdW-DF2 its surface energy is 8% above that of the lowest face that was tried, (110). In rev-vdW-DF2's tests of this slab with Cl, CO and an adatom, a finer k-mesh than the energies' moved an energy of adsorption by up to 0.03 eV (1.5%), a wider cell (where the site was the same) by 0.010 eV (0.6%), and more held layers by 0.06 eV (3.7%), where the percentages are of those energies' mean size.", "method": "Plane-wave PAW DFT in our DFT code. rev-vdW-DF2 made the structures and vibrations, from starts that learned potentials proposed, and r²SCAN+rVV10, optB88-vdW and RPBE are single points on those structures. optB88-vdW is close kin to rev-vdW-DF2, so their agreement shows little, and RPBE has no dispersion, so it binds large fragments too weakly. A star marks what is adsorbed. Each fragment is alone in its cell on a clean face, where a film that grows is crowded and rough. Energies are electronic, with no zero-point energy unless they say so. The slab is Mo84, with its lowest 42 atoms held, in a cell of 1.20 nm² by 27.5 Å, with a dipole correction. Its k-mesh is 2×2 shifted for structures and 3×3 shifted for energies, which are extrapolated from a Gaussian smearing of 0.2 eV. Each energy had a search for lower electronic states. rev-vdW-DF2's also tested for a magnet, and the other methods have spin only where it found one. Wavenumbers are with the slab held still, so by the reduced mass the stretch of a bond to one of its atoms is too low, by up to about half where that atom is much the lighter. Reactants and products are each at their lowest found, and apart, from runs that aren't among those timed here. Free molecules and solids were relaxed in rev-vdW-DF2 too, in cells and meshes of their own, and each method has one cutoff for them and the slab. Atoms count as bonded within 1.22 times the sum of their covalent radii plus 0.1 Å, and hollows of different stacking aren't told apart.", "search": "The learned potential PET-MAD began 18 scans and 40 guesses with the bonds half made, and refined the lowest, which it also tried at 24 other places. Another learned potential climbed from 32 copies of the lowest tops. DFT tried 2 of the lowest paths, and a lower one may exist. Moves between sites and conformers are taken to be faster than the step. One calculator jumped between all these structures, which is the likely cause of any warning on its trajectory's energy.", "known_errors": ["Against 15 barriers of small molecules on Ru, Rh, Ir and NiAl, derived from measurements (three are those of functionals that match molecular beams, one of them RPBE), the mean absolute error was 0.41 eV (46% of the mean size) in rev-vdW-DF2, 0.50 (55%) in r²SCAN+rVV10, 0.35 (39%) in optB88-vdW and 0.16 (18%) in RPBE. On average rev-vdW-DF2 put the 7 from the gas 0.56 eV (77%) too low, the 5 splittings on the surface 0.29 eV (31%) too low and the 3 recombinations 0.28 eV (22%) too high. In rev-vdW-DF2, 29 differences between them of over 0.2 eV (0.87 on average) were 58% off, and 86% had the right sign. So rev-vdW-DF2 missed our pass mark (0.2 eV and 25%, with differences under 50% off and 85% right in sign). RPBE met it. Trends between faces are barely tested. No measured case had a halogen, a precursor or a large ligand, or was on Mo or a silicide.", "A random 162 steps were searched again on PET-MAD alone, about three times as hard and from another seed. In rev-vdW-DF2 its top was over 0.1 eV lower (about 14% of a typical barrier) in 24, and that much higher in 11. Only 10 of the lower ones were converged saddles that lead to the products, and those were at most 0.5 eV lower.", "As a test of the program alone, VASP made r²SCAN+rVV10 single points on the same structures for 1099 steps of smaller fragments without spin. Its barriers differed from our DFT code's by a mean 0.004 eV (0.6% of their mean size), and by at most 0.03."], "outcome": "The top is a saddle that was converged on DFT's forces, with a negative curvature along its mode. DFT relaxations from its two sides gave the structures before and after it. Those could stop at 0.05 eV/Å, so either may be a shelf and no true minimum.", "top_above_the_reactants_eV": {"rev-vdW-DF2": 0.11, "r²SCAN+rVV10": 0.13, "optB88-vdW": 0.11, "RPBE": 0.15, "range": "0.04 eV, 32% of their mean size (0.02 eV without RPBE)"}, "top_above_the_free_molecule_eV": {"rev-vdW-DF2": -0.68, "r²SCAN+rVV10": -0.79, "optB88-vdW": -0.65, "RPBE": -0.04, "range": "0.75 eV, 139% of their mean size (0.14 eV without RPBE)", "signs": "agree"}, "reaction_energy_eV": {"rev-vdW-DF2": -2.42, "r²SCAN+rVV10": -2.67, "optB88-vdW": -2.48, "RPBE": -2.45, "range": "0.25 eV, 10% of their mean size (0.25 eV without RPBE)", "signs": "agree"}, "rates": {"about": "By transition-state theory, at kT/h over the highest in free energy of the top and the two sides, with no tunnelling, diffusion or count of equivalent paths. Where two fragments meet, a constant is per site, and is to be multiplied by both coverages. The adsorbate's atoms vibrate harmonically on a rigid slab, with imaginary modes and those under 50 cm⁻¹ raised to that, which understates the entropy of what is loosely bound.", "°C": [200, 300, 400], "forward": {"rev-vdW-DF2_zero_point_change_to_the_top_eV": -0.05, "rev-vdW-DF2_prefactor_over_the_top_at_300_°C_per_s": "7.4e+12", "log10_rate_constant_per_s": {"rev-vdW-DF2": [12.1, 12.3, 12.4], "r²SCAN+rVV10": [12.0, 12.2, 12.3], "optB88-vdW": [12.2, 12.3, 12.4], "RPBE": [11.7, 12.0, 12.1], "range": [0.5, 0.3, 0.3], "range_without_RPBE": [0.2, 0.1, 0.1]}}, "backward": {"rev-vdW-DF2_zero_point_change_to_the_top_eV": -0.07, "rev-vdW-DF2_prefactor_over_the_top_at_300_°C_per_s": "1.1e+13", "log10_rate_constant_per_s": {"rev-vdW-DF2": [-13.3, -8.6, -5.4], "r²SCAN+rVV10": [-16.1, -11.0, -7.4], "optB88-vdW": [-13.8, -9.1, -5.8], "RPBE": [-14.0, -9.2, -5.9], "range": [2.8, 2.4, 2.0], "range_without_RPBE": [2.8, 2.4, 2.0]}}, "from_the_gas": {"about": "Of an ideal gas that is trapped at every collision, and then either leaves or takes this step, on 15 sites a nm².", "collisions_per_site_and_s_at_10_Pa": [7100.0, 6500.0, 6000.0], "log10_chance_per_collision": {"rev-vdW-DF2": [0.0, 0.0, 0.0], "r²SCAN+rVV10": [0.0, 0.0, 0.0], "optB88-vdW": [0.0, 0.0, 0.0], "RPBE": [-1.6, -1.6, -1.6], "range": [1.6, 1.6, 1.6], "range_without_RPBE": [0.0, 0.0, 0.0]}}}, "in_rev-vdW-DF2": {"apart": {"HI*": "I to 3 Mo", "H*": "H to 2 Mo", "I*": "I to 3 Mo"}, "along_the_path": {"before": {"eV_against_the_top_on_the_structures_mesh": -0.1, "parting_I1–H2_Å": 1.75, "bonded": "I to 3 Mo"}, "top": {"eV_against_the_top_on_the_structures_mesh": 0.0, "parting_I1–H2_Å": 1.8, "bonded": "I to 3 Mo"}, "after": {"eV_against_the_top_on_the_structures_mesh": -2.24, "parting_I1–H2_Å": 3.56, "bonded": "I to 4 Mo; H to 2 Mo"}}, "at_the_top": {"bonds_to_the_slab_Å": {"I1–Mo(s)": [2.88, 2.96, 2.97]}, "own_bonds_Å": {"I1–H2": 1.8}, "bader_charge_e": -0.2, "bader_charges_e": {"I1": -0.07, "H2": -0.13}, "work_function_eV": {"clean": 4.27, "with_it": 4.05}, "d_band_centre_of_the_bonded_atoms_when_clean_eV": -0.13, "largest_move_of_a_slab_atom_Å": 0.07, "wavenumbers_cm-1": "525i 31 56 89 367 1031", "structure_Å": "I1 0.00 0.00 1.93; H2 -1.70 0.33 2.41; Mo(s) -1.13 0.22 -0.71; Mo(s) 0.60 2.20 0.02; Mo(s) -0.26 -2.26 0.02"}}, "notes": ["No barrier was sought between the gas and its adsorbed state."], "run_times": ["a search for a fragment's poses with the learned potential PET-MAD (86 atoms): 112 s on 16 vCPUs (AMD EPYC).", "a search for a step's saddles with the learned potential PET-MAD (86 atoms): 732 s on 16 vCPUs (Intel Xeon).", "rev-vdW-DF2 search for a saddle and its ends in our DFT code, with the learned potential PET-MAD choosing the steps (86 atoms): 1,125 s on 16 vCPUs (AMD EPYC).", "rev-vdW-DF2 relaxation of a slab in our DFT code (84 atoms): 71 s on 16 vCPUs (Intel Xeon).", "rev-vdW-DF2 single point on a slab in our DFT code, with a search for lower electronic states, 3 runs (84 to 86 atoms): 73 to 595 s each on 16 vCPUs (AMD EPYC, Intel Xeon).", "r²SCAN+rVV10 single point on a slab in our DFT code, with a search for lower electronic states, 2 runs (84 to 86 atoms): 220 to 490 s each on 16 vCPUs (AMD EPYC, Intel Xeon).", "optB88-vdW single point on a slab in our DFT code, with a search for lower electronic states, 2 runs (84 to 86 atoms): 63 to 70 s each on 16 vCPUs (AMD EPYC).", "RPBE single point on a slab in our DFT code, with a search for lower electronic states, 2 runs (84 to 86 atoms): 80 to 142 s each on 16 vCPUs (AMD EPYC, Intel Xeon).", "searches for saddles and their ends with a learned potential, and not DFT (86 atoms): 15 s on one shared H100.", "rev-vdW-DF2 force constants of an adsorbate by finite differences in our DFT code (86 atoms): 362 s on 16 vCPUs (Intel Xeon)."]}